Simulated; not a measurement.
{"formula": "NaAgCuF5", "space_group": "C2/c", "property": "band gap", "method": {"name": "HSE06, without phonons or spin–orbit coupling", "program": "dft", "known_error": "In our tests on 44 magnetic insulators of 3d metals, HSE06 missed the measured gap, mostly an edge of absorption, by 0.7 eV on average, and was usually too wide."}, "notes": ["Whether the gap is direct is judged in the zone of the magnetic cell, which is twice as large as the crystal's primitive cell and folds its bands.", "HSE06 can hold up moments and open a false gap in a compound of more than divalent copper that is really a metal.", "The remaining notes are on the crystal's structure and ground state.", "r²SCAN can choose the wrong magnetic order, or give one to a crystal that really has none."], "structure": {"cell": {"a": 6.26, "b": 9.68, "c": 7.301, "beta": 103.92}, "sites": [["Na", "4e", 0, 0.2953, 0.25], ["Ag", "4e", 0, 0.6384, 0.25], ["Cu", "4a", 0, 0, 0], ["F", "4e", 0, 0.0542, 0.25], ["F", "8f", 0.037, 0.1947, 0.9621], ["F", "8f", 0.1905, 0.469, 0.4287]], "relaxed_in": "r²SCAN", "starting_structure": "a calculated one from the Alexandria database"}, "values": {"band_gap_eV": 1.01, "gap_type": "indirect", "least_direct_gap_eV": 1.04}, "ground_state": {"method": "r²SCAN", "program": "dft", "energy_above_hull_meV_per_atom": 54, "band_gap_eV": 0.3, "magnetic_order": "antiferromagnetic"}, "run_times": {"this_property": ["HSE06 single point with band energies (32 atoms, 20 k-points, bands at 9 k-points, spin-polarised): 2.4 min on 16 vCPUs (Intel Xeon)."]}}